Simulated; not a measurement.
{"formula": "Y2Si2O7", "space_group": "P2_1/m", "property": "spin–orbit splittings at the band edges", "method": {"name": "r²SCAN with spin–orbit coupling", "program": "dft", "known_error": "In our tests on 11 semiconductors with no atom heavier than tellurium, r²SCAN's split-off energies were typically 5% under the measured ones (in Carrier and Wei, arXiv:cond-mat/0403409), while its gaps are usually too narrow, and its spin splittings have had only one test against measurement (Sakano et al., arXiv:1205.3005)."}, "notes": ["The bands, and so the gap, were made self-consistent with spin–orbit coupling, with no atom moved.", "The crystal has an inversion, which with time reversal keeps every level twofold, so no band's spins are split.", "The remaining notes are on the crystal's structure and ground state.", "The gap in r²SCAN is typically 20 to 30% too narrow, by our tests."], "caution": "The crystal's structure or ground state is in some doubt; see the notes after the results.", "structure": {"cell": {"a": 5.061, "b": 8.052, "c": 7.369, "beta": 106.93}, "sites": [["Y", "2a", 0, 0, 0], ["Y", "2d", 0.5, 0, 0.5], ["Si", "2e", 0.0246, 0.25, 0.6057], ["Si", "2e", 0.6011, 0.25, 0.1829], ["O", "2e", 0.3154, 0.25, 0.5569], ["O", "2e", 0.758, 0.25, 0.414], ["O", "2e", 0.819, 0.25, 0.061], ["O", "4f", 0.0361, 0.58, 0.2982], ["O", "4f", 0.4223, 0.0822, 0.1702]], "relaxed_in": "r²SCAN", "starting_structure": "a calculated one from the Materials Project"}, "values": {"r²SCAN_gap_without_the_coupling_eV": 5.27, "r²SCAN_gap_with_the_coupling_eV": 5.27, "valence_top_at": "Γ", "conduction_bottom_at": "Γ", "valence_spin_splitting_meV": 0, "valence_spin_splitting_coefficient_α_eV_Å": 0, "conduction_spin_splitting_meV": 0, "conduction_spin_splitting_coefficient_α_eV_Å": 0}, "ground_state": {"method": "r²SCAN", "program": "dft", "energy_above_hull_meV_per_atom": 33, "magnetic_order": "none"}, "notes_on_the_results": {"notes": ["Without the coupling, neither edge is a threefold level that lies clear of the other bands, so no split-off energy is given.", "The remaining notes are on the crystal's structure and ground state.", "The crystal lies 33 meV per atom above another structure of this formula, a measured one (COD 2013549) in space group C2/m."]}, "run_times": {"this_property": ["r²SCAN+SOC single point with band energies (22 atoms, 36 k-points, with a search for the band edges over many further k-points): 2.5 min on 16 vCPUs (AMD EPYC)."]}}